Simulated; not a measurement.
{"formula": "NaUPd6", "space_group": "P4/mmm", "property": "Bader charges", "method": {"name": "r²SCAN, with Bader's analysis of the density", "program": "our DFT code", "known_error": "In our tests on over 100 crystals, our DFT code's and VASP's mean charges of an element differed by 0.01 e in the median, and by about 0.3 e at most, in perchlorates, where our DFT code's match a calculation with all the electrons."}, "notes": ["A Bader charge is not an oxidation state: in a salt it's usually smaller, and in an alloy it also counts how the atoms share the space.", "Our own script averages the atoms' charges, and gives any maximum of the density on a bond between two like atoms of a non-metal or metalloid to those atoms.", "Electrons between the atoms, as in an electride, count as an atom's unless the density has a maximum there.", "The values leave out spin–orbit coupling.", "The remaining notes are on the crystal's structure and ground state.", "A partly filled 5f shell has several states in r²SCAN, and a calculation can end in one that is up to 0.1 eV per atom above the lowest, with another gap and another ranking of the magnetic orders. In our tests, r²SCAN's volumes for metals with moments on uranium ran from 4% too small to 7% too large.", "DFT can miss strong correlation in the 5f bands of uranium, so the real states at the Fermi level may be quite different.", "r²SCAN can give a metal moments that are too large, or that the real one lacks, and can choose the wrong order."], "caution": "The crystal's structure or ground state is in some doubt; see the notes after the results.", "structure": {"cell": {"a": 4.113, "c": 7.902}, "sites": [["Na", "1a", 0, 0, 0], ["U", "1b", 0, 0, 0.5], ["Pd", "1c", 0.5, 0.5, 0], ["Pd", "1d", 0.5, 0.5, 0.5], ["Pd", "4i", 0, 0.5, 0.2524]], "relaxed_in": "r²SCAN", "starting_structure": "a calculated one from the Alexandria database"}, "values": {"mean_charges_e": {"Na": 0.78, "U": 1.62, "Pd": -0.4}, "mean_basin_volumes_Å3": {"Na": 7.4, "U": 17.3, "Pd": 18.2}}, "ground_state": {"method": "r²SCAN", "program": "our DFT code", "energy_above_hull_meV_per_atom": 13, "magnetic_order": "ferromagnetic", "kind_of_order_is_decided_in_this_method": false}, "notes_on_the_results": {"notes": ["The remaining notes are on the crystal's structure and ground state.", "The ground state's moments on uranium are the spins alone, without the orbital moments that spin–orbit coupling brings. The real moments on uranium, and their order, may be quite different, and in many such metals they vanish.", "The magnetic order is undecided, since the lowest states are too close to rank with confidence."]}, "run_times": {"this_property": ["Our DFT code, r²SCAN single point with Bader charges (32 atoms, 200 k-points, spin-polarised): 5.8 min on 16 vCPUs (Intel Xeon)."]}}